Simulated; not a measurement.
{"formula": "RaPbSi2O6", "space_group": "Cmcm", "property": "spin–orbit splittings at the band edges", "method": {"name": "r²SCAN with spin–orbit coupling", "program": "dft", "known_error": "In our tests on 11 semiconductors with no atom heavier than tellurium, r²SCAN's split-off energies were typically 5% under the measured ones (in Carrier and Wei, arXiv:cond-mat/0403409), while its gaps are usually too narrow, and its spin splittings have had only one test against measurement (Sakano et al., arXiv:1205.3005)."}, "notes": ["The bands, and so the gap, were made self-consistent with spin–orbit coupling, with no atom moved.", "The crystal has an inversion, which with time reversal keeps every level twofold, so no band's spins are split.", "Coordinates of k are in the reciprocal axes of the conventional cell.", "The remaining notes are on the crystal's structure and ground state.", "Nearly all the compounds of Ra from which the hull is built are copies of like elements' compounds, so a missing competing phase is likelier than usual.", "The gap in r²SCAN is typically 20 to 30% too narrow, by our tests.", "With spin–orbit coupling a gap in r²SCAN is usually too narrow, so it needn't be nearer the real one than the gap without."], "structure": {"cell": {"a": 5.562, "b": 15.816, "c": 7.363}, "sites": [["Ra", "4c", 0, 0.2813, 0.25], ["Pb", "4c", 0, 0.5735, 0.25], ["Si", "8f", 0, 0.102, 0.5301], ["O", "4a", 0, 0, 0], ["O", "4c", 0, 0.8791, 0.25], ["O", "16h", 0.241, 0.1443, 0.05]], "relaxed_in": "r²SCAN", "starting_structure": "a guess, made by putting other elements into another crystal's structure, with its cell estimated from like compounds, by learned potentials and a fit to DFT's volumes"}, "values": {"r²SCAN_gap_without_the_coupling_eV": 4.33, "r²SCAN_gap_with_the_coupling_eV": 4.13, "valence_top_at": "zone-boundary point k = (0.5, 0.5, 0)", "conduction_bottom_at": "near k = (0, 1, 0.22)", "valence_spin_splitting_meV": 0, "valence_spin_splitting_coefficient_α_eV_Å": 0, "conduction_spin_splitting_meV": 0, "conduction_spin_splitting_coefficient_α_eV_Å": 0}, "ground_state": {"method": "r²SCAN", "program": "dft", "energy_above_hull_meV_per_atom": 0, "magnetic_order": "none"}, "notes_on_the_results": {"notes": ["Without the coupling, neither edge is a threefold level that lies clear of the other bands, so no split-off energy is given."]}, "run_times": {"this_property": ["r²SCAN+SOC single point with band energies (20 atoms, 36 k-points, with a search for the band edges over many further k-points): 10 min on 16 vCPUs (Intel Xeon)."]}}